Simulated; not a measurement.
{"formula": "KTlZn2Cl8", "space_group": "C2/m", "property": "orbital make-up of the electronic states", "method": {"name": "r²SCAN+rVV10, with Löwdin's projections of the states", "program": "our DFT code", "known_error": "In our tests on 61 crystals, our DFT code and VASP agreed within 0.05 eV on a centre and 1 point on a share nine times in ten, but another choice of orbitals often changes a share by 10 to 60% of itself, and typically moves a centre by 0.1 eV, or by 0.3 for an early metal's d and 0.7 for a metal's p."}, "notes": ["Our DFT code projects the states on free atoms' orbitals, made orthogonal by Löwdin's method, and our own script averages over energy, so counts and shares are approximate.", "A shell's centre is the mean energy of the middle 80% of its filled states, over all its element's atoms, and its marks are the means around their 10% and 90% points. Its count includes its share of the bonds, so a formally empty shell has one too.", "In our tests against measurement (in arXiv:1505.05245 and arXiv:2007.11150), r²SCAN put the d states of Zn and Cd 1.6 to 3.2 eV too high.", "Energies are from the valence-band top, and states are counted down to −17 eV. A shell may have gaps between its marks, so its centre is a mean and needn't be a level. Weight in a distant band can pull a mark far out, and the centre too.", "The shares of the highest filled and the lowest empty state are means over any states that are degenerate with them. Those within 0.3 eV can differ, since a flatter band nearby can outweigh that state.", "The rest of the states lies in shells that aren't named, such as most elements' outer s, or in no orbital, as between the atoms. Most metals' empty p shells aren't projected on, so their neighbours' counts and shares take in part of that weight.", "These states are calculated without spin–orbit coupling, which would split Tl 6p.", "The remaining notes are on the crystal's structure and ground state.", "The gap of a halide in r²SCAN+rVV10 is typically 25 to 35% too narrow, by our tests."], "values": {"filled_shells": {"K 3p": {"electrons_per_atom": 6.0, "centre_eV": -11.45, "lower_mark_eV": -11.5, "upper_mark_eV": -11.4}, "Tl 6s": {"electrons_per_atom": 1.0, "centre_eV": -6.39, "lower_mark_eV": -13.0, "upper_mark_eV": -4.1}, "Tl 6p": {"electrons_per_atom": 1.3, "centre_eV": null, "lower_mark_eV": null, "upper_mark_eV": -2.2}, "Zn 3d": {"electrons_per_atom": 10.0, "centre_eV": -5.18, "lower_mark_eV": -5.4, "upper_mark_eV": -3.9}, "Cl 3p": {"electrons_per_atom": 5.6, "centre_eV": -1.67, "lower_mark_eV": -4.1, "upper_mark_eV": -0.4}}, "shares_within_0.3_eV_of_the_valence_band_top_percent": {"Cl 3p": 97, "Zn 3d": 2, "the rest": 1}, "shares_within_0.3_eV_of_the_conduction_band_bottom_percent": {"Cl 3p": 48, "Tl 6s": 43, "the rest": 8}, "shares_of_the_highest_filled_state_percent": {"Cl 3p": 97, "Zn 3d": 2, "the rest": 1}, "shares_of_the_lowest_empty_state_percent": {"Cl 3p": 44, "Tl 6s": 40, "the rest": 16}}, "structure": {"cell": {"a": 10.033, "b": 7.138, "c": 9.034, "beta": 97.78}, "sites": [["K", "2a", 0, 0, 0], ["Tl", "2c", 0, 0, 0.5], ["Zn", "4i", 0.3823, 0, 0.7256], ["Cl", "4i", 0.2563, 0, 0.4962], ["Cl", "4i", 0.3103, 0, 0.9421], ["Cl", "8j", 0.0292, 0.2491, 0.7154]], "relaxed_in": "r²SCAN+rVV10", "starting_structure": "a calculated one from the Alexandria database"}, "ground_state": {"method": "r²SCAN+rVV10", "program": "our DFT code", "energy_above_hull_meV_per_atom": 35, "magnetic_order": "none"}, "notes_on_the_results": {"notes": ["Part of Tl 6p lies far down, among the s bands, which pull its lower mark down to −14.6 eV, and can pull its centre too, which comes out at −7.57 eV, so neither is given as a value.", "The highest energy at which K 3p holds most of the states is −11.34 eV, and the next band begins 0.65 eV above that."]}, "run_times": {"this_property": ["Our DFT code, r²SCAN+rVV10 single point with density of states (12 atoms, 75 k-points, 700-point k-mesh for the density of states): 40 s on 16 vCPUs (Intel Xeon)."]}}